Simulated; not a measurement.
{"formula": "HgS", "space_group": "F-43m", "property": "point defect", "of": {"defect": "interstitial Hg"}, "method": {"name": "r²SCAN+rVV10 supercell at one k-point, searched from several starting structures in PBEsol, corrected for its size, and set against HSE06's band edges", "program": "VASP 6.6.1, with our DFT code for the band edges and the permittivity, and pydefect 0.10.1 for the correction", "known_error": "This sort of defect wasn't checked systematically, but donors' levels deeper than 0.1 eV were 0.4 eV from measured ones on average, and anion vacancies' 0.6 eV; formation energies were 0.5 eV off for Schottky and Frenkel pairs, nearly all in halides, and a like calculation of neutral oxygen vacancies was 0.8 eV off; those tests had no host whose gap r²SCAN closes."}, "notes": ["The remaining notes are on the crystal's structure and ground state.", "A real form can lie above another if it is made at high pressure or temperature. DFT can also misrank two forms, as r²SCAN puts rutile above anatase, and hcp Co above bcc."], "caution": "Some of these results are doubtful; see the notes after them.", "values": {"host_band_gap_eV": 0.39, "stable_charges": [2, 1, 0], "further_charges_may_be_stable": true, "transition_levels": [{"charges": "+2/+1", "above_valence_band_eV": 0.38, "below_conduction_band_eV": 0.01, "kind": "shallow donor"}, {"charges": "+1/0", "above_valence_band_eV": 0.39, "below_conduction_band_eV": 0.0, "kind": "shallow donor"}], "formation_energy_with_fermi_level_at_valence_band_top_eV": {"+2": -0.56, "+1": -0.18, "0": 0.21}, "formation_energy_with_fermi_level_in_mid_gap_eV": -0.17, "growth_for_these_energies": {"favours_the_defect": "most", "chemical_potentials_from_elements_at_0_K_eV": {"Hg": 0.0}, "in_equilibrium_with": ["elemental Hg"]}, "opposite_growth": {"chemical_potentials_from_elements_at_0_K_eV": {"Hg": -0.4}, "in_equilibrium_with": ["elemental S"], "adds_to_formation_energy_eV": 0.4}}, "structure": {"cell": {"a": 5.895}, "sites": [["Hg", "4a", 0, 0, 0], ["S", "4c", 0.25, 0.25, 0.25]], "relaxed_in": "r²SCAN+rVV10", "starting_structure": "a measured one from the Crystallography Open Database"}, "ground_state": {"method": "r²SCAN+rVV10", "program": "our DFT code", "energy_above_hull_meV_per_atom": 42, "magnetic_order": "none"}, "notes_on_the_results": {"notes": ["From another starting structure this defect rearranged the whole cell, so a lower form exists, its energies are upper limits, and its levels may be wrong.", "Charges from +2 to 0 were calculated, in a supercell of 54 atoms whose images lie 12.5 Å apart. There, at one mean-value k-point, away from Γ, VASP relaxed ten defect structures with PBEsol, and then, with r²SCAN+rVV10, the best at each charge that the defect held. A relaxation stops, often at its first step in the second functional, once it is predicted to gain under 4 meV more in the first or 8 meV in the second, and that gain is counted. One that runs out of steps may have up to 50 meV left. The size correction (after Kumagai and Oba) uses a static permittivity of 18.9, from our DFT code's perturbation theory with r²SCAN. That functional gives this crystal next to no gap, so the permittivity is a rough one, from a coarse k-mesh that avoids the points of high symmetry, and with the response to a field in HSE06.", "Aligned by the mean electrostatic potential, HSE06's valence-band top lies 0.32 eV below r²SCAN+rVV10's, and its conduction-band bottom 0.07 eV above r²SCAN+rVV10's, whose gap is 0.00 eV with the supercell's settings. Since its bands meet or nearly do, r²SCAN+rVV10's edges needn't be the same states as HSE06's, so whatever rests on them is rough. Spin–orbit coupling is left out, and may narrow that gap by up to a few tenths of an eV. Unless it is said below, a deep level stays put while those edges move, so its depth changes by that edge's shift.", "The level (+2/+1) is shallow: no deeper state of its electron was found by a search that began in PBEsol, and a hydrogen-like model with a calculated band mass of 0.078 free-electron masses binds it by roughly 0.012 eV. The level (+1/0) is shallow: no deeper state of its electron was found by a search that began in PBEsol, and a hydrogen-like model with a calculated band mass of 0.078 free-electron masses binds it by under 0.01 eV.", "At a charge of +2, it has 2 S at 2.35 Å, and one Hg atom has moved 1.4 Å away from it.", "No run was made at a negative charge, since the search stops where PBEsol shows no level of the defect's own for more electrons, so such a state isn't ruled out.", "With the Fermi level less than 0.28 eV above the valence-band top its energy is below zero, so it would form until it had pushed the Fermi level back.", "With so narrow a gap in r²SCAN the bands are far from parabolic, so the band mass is rough, and so is a shallow level's depth. Only the nearest neighbours are listed, so longer bonds may be left out.", "The remaining notes are on the crystal's structure and ground state.", "The crystal lies 42 meV per atom above another structure of this formula, a measured one (COD 9012082) in space group P3_221.", "The ground state's bands, in r²SCAN+rVV10, touch or overlap only slightly, and that functional can close a real gap."]}, "run_times": {"this_property": ["Our DFT code, r²SCAN single point, 2 runs (2 atoms): 3 s (6×6×6 k-mesh) and 6 s (16×16×16 k-mesh) on 4 vCPUs (AMD EPYC).", "Our DFT code, r²SCAN single point with band energies, 4 runs (2 atoms): from 3 s (1,024 k-points, bands at 2 k-points) to 8 s (1,024 k-points, bands at 413 k-points) on 4 vCPUs (AMD EPYC), summing to 21 s.", "Our DFT code, HSE06 single point (2 atoms, 7×7×7 k-mesh): 6 s on 16 vCPUs (AMD EPYC).", "Our DFT code, HSE06 single point with band energies, 2 runs (2 atoms, 7×7×7 k-mesh, bands at 2 k-points): 10 to 11 s each on 16 vCPUs (AMD EPYC).", "Our DFT code, r²SCAN DFPT permittivity and Born charges with their ground state, stopped by an error (2 atoms, 6×6×6 k-mesh): 4 s on 16 vCPUs (AMD EPYC).", "Our DFT code, HSE06 DFPT permittivity and Born charges with their ground state (2 atoms, 6×6×6 k-mesh): 3.8 min on 16 vCPUs (AMD EPYC).", "Our DFT code, r²SCAN DFPT Γ-point phonons with their ground state (2 atoms, 6×6×6 k-mesh): 19 s on 4 vCPUs (AMD EPYC).", "pydefect, finite-size charge corrections, 9 runs: 2 to 4 s each on 4 vCPUs, summing to 23 s.", "Its runs, timed or not, include those on the perfect crystal, and any on an element, but not those behind its hull of competing phases."]}}